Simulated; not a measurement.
{"formula": "Ba2CdS2I2", "space_group": "I4/mmm", "property": "refractive index and optical absorption", "method": {"name": "r²SCAN+rVV10 by independent particles, moved to HSE06's gap, without excitons, local fields, phonons or spin–orbit coupling", "program": "dft", "known_error": "In our tests on 54 crystals with direct gaps over 1.2 eV, it missed the refractive index measured below the gap by 3% on average, while Abbe numbers were about a quarter too high, and absorption near the edge was often only half the measured."}, "notes": ["If p, d or f levels of I form a band edge, spin–orbit coupling mixes them, which can shrink the spread between polarisations.", "Coordinates of k are in the reciprocal axes of the conventional cell."], "caution": "Some of these results are doubtful; see the notes after them.", "values": {"refractive_index_at_long_wavelengths": 2.2, "electronic_permittivity": 4.83, "refractive_index_at_589_nm": 2.3, "refractive_index_at_589_nm_by_polarisation": {"across c": 2.33, "along c": 2.26}, "birefringence_at_long_wavelengths": 0.043, "birefringence_at_589_nm": 0.07, "abbe_number": null, "onset_of_direct_absorption_at_1_per_μm_eV": 2.82, "onset_above_band_gap_eV": 1.86, "onset_of_direct_absorption_at_10_per_μm_eV": 4.24, "direct_absorption_at_589_nm_per_μm": 0, "efficiency_of_an_ideal_solar_cell_0.5_μm_thick_by_direct_absorption_percent": 1.6}, "structure": {"cell": {"a": 5.102, "c": 17.709}, "sites": [["Ba", "4e", 0, 0, 0.3876], ["Cd", "2a", 0, 0, 0], ["S", "4c", 0, 0.5, 0], ["I", "4e", 0, 0, 0.184]], "relaxed_in": "r²SCAN+rVV10", "starting_structure": "a calculated one from the Alexandria database"}, "ground_state": {"method": "r²SCAN+rVV10", "program": "dft", "energy_above_hull_meV_per_atom": 14, "magnetic_order": "none"}, "notes_on_the_results": {"notes": ["Every transition is moved up by 0.54 eV, which makes the least direct gap 2.76 eV, as in HSE06. The band gap in HSE06 is 0.96 eV, and without phonons nothing is absorbed between the two.", "The transition across r²SCAN+rVV10's least direct gap, at the zone-boundary point k = (0, 0, 1), is allowed: its Kane energy 2|p|²/m is 1.16 eV, as a mean over polarisations (1.7 across c and 0.00 along c). That is summed over the 2 transitions within about 0.03 eV of the lowest.", "Some polarisation reaches 1 per μm at 2.80 eV, and at 3.23 eV all of them do, a spread of 0.44 eV. By axis, it is first reached at 2.80 eV across c and 3.23 eV along c.", "Up to 10 eV, the mean ε₂, smoothed by 0.1 eV, has peaks of 2.6 at 4.8 eV and 10 at 6.5 eV.", "The mean index rises by 0.1005 from 656 to 486 nm, for an Abbe number of 13.0, which doesn't count, since with phonons the crystal would absorb some of that light across its indirect gap.", "Sunlight (AM1.5G) offers 50.5 mA/cm² above the band gap of 0.96 eV, of which a film 500 nm thick on a mirror, with no reflection at its front, absorbs 2.9 by direct transitions. With only the radiative loss of a perfect absorber with that gap, a film's efficiency would be 1.6%. With so indirect a gap a real film also absorbs with a phonon's help, as silicon does, and could be far more efficient.", "Spin–orbit coupling, which is left out, narrows the least direct gap by 0.07 eV, and may move the onsets by as much.", "The onsets share the error of HSE06's gap. In our tests on 27 semiconductors to which it gave under 1 eV, HSE06 missed the measured gap by 0.2 eV on average.", "The remaining notes are on the crystal's structure and ground state.", "At its size, the gap in r²SCAN+rVV10 is typically 20 to 40% too narrow, by our tests, and can be under half the real one."]}, "run_times": {"this_property": ["HSE06 single point with band energies (7 atoms, 64 k-points, bands at 1 k-point): 7 s on 16 vCPUs (AMD EPYC).", "r²SCAN+rVV10 single point with independent-particle optics (7 atoms, 147 k-points, 94 bands, k·p interpolation between the k-points): 52 s on 4 vCPUs (Intel Xeon).", "r²SCAN+rVV10 single point with independent-particle optics (7 atoms, 147 k-points, 1 k-point for the optics, 25 empty bands): 30 s on 4 vCPUs (Intel Xeon).", "Together these used 7.3 vCPU-minutes."]}}